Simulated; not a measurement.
{"formula": "Ag3VS4", "space_group": "P-43m", "property": "relaxed structure and formation energy", "method": {"name": "r²SCAN+rVV10", "program": "dft"}, "notes": ["A learned potential took the relaxation's first steps, and DFT finished it. No distortion of lower symmetry was looked for, except any that an order of spins or orbitals brings, so the crystal may be unstable against one.", "The hull is built from a list of measured and predicted phases of these elements, in the same method. Most of those were relaxed by a learned potential and then loosely by DFT, which in a few left the potential's cell as it was.", "In our tests the cohesive energies of 22 transition metals missed by 0.4 eV per atom on average, and a compound carries its elements' errors in proportion.", "The formation energy is relative to fcc Ag, bcc V and orthorhombic S₈.", "r²SCAN+rVV10 puts Cu's and Ag's filled d levels too high, so such a compound's gap is typically 0.6 to 1.1 eV too narrow, and can close."], "values": {"formation_energy_eV_per_atom": -0.413, "energy_above_hull_meV_per_atom": 58, "cohesive_energy_eV_per_atom": 3.76, "band_gap_eV": 0.89, "gap_is_direct": false, "least_direct_gap_eV": 1.09, "density_g_per_cm3": 4.02, "volume_Å3_per_atom": 25.96, "magnetic_order": "none", "dimensions_of_bonding": 3, "is_polar": false, "nearest_neighbours_Å": {"V–S": 2.24, "Ag–S": 2.47}, "neighbours": {"Ag": "4 S at 2.47 Å and 2 V at 2.96 Å [AgS₄ tetrahedron, angles 95 to 117°]", "V": "4 S at 2.24 Å and 6 Ag at 2.96 Å [VS₄ tetrahedron]", "S": "1 V at 2.24 Å and 3 Ag at 2.47 Å"}, "lowest_mixture_of_other_formulas": [{"formula": "Ag7VS6", "space_group": "Pc", "share_of_atoms": 0.656, "formation_energy_eV_per_atom": -0.313, "structure_is_by_analogy": true}, {"formula": "V5S8", "space_group": "C2/m", "share_of_atoms": 0.203, "formation_energy_eV_per_atom": -1.218, "structure_is_from": "the Materials Project"}, {"formula": "AgS2", "space_group": "Pa-3", "share_of_atoms": 0.141, "formation_energy_eV_per_atom": -0.093, "structure_is_by_analogy": true}], "energy_above_that_mixture_meV_per_atom": 53}, "structure": {"cell": {"a": 5.922}, "sites": [["Ag", "3c", 0, 0.5, 0.5], ["V", "1b", 0.5, 0.5, 0.5], ["S", "4e", 0.2817, 0.2817, 0.2817]], "relaxed_in": "r²SCAN+rVV10", "before_relaxation": {"source": "a calculated one, made by putting other elements into a structure from the Materials Project or the Crystallography Open Database and relaxing it with the learned potential PET-OMat", "space_group": "P-43m", "cell": {"a": 6.015}, "sites": [["Ag", "3c", 0, 0.5, 0.5], ["V", "1b", 0.5, 0.5, 0.5], ["S", "4e", 0.2848, 0.2848, 0.2848]]}}, "notes_on_the_results": {"notes": ["Through its 4 S, Ag shares edges with 2 V, and corners with 8 Ag (Ag–S–Ag 116°). Through its 4 S, V shares edges with 6 Ag.", "The crystal lies 58 meV per atom above another structure of this formula, one from our own calculations in space group Pmn2_1. That structure has a formation energy of −0.471 eV per atom and 21.6 Å³ per atom, and is listed with 16 atoms in its primitive cell. On its own mesh of k-points, that structure's gap is 0.8 eV in r²SCAN+rVV10 (a full calculation, which looks between those k-points, may find it up to 1 eV narrower, or closed).", "The relaxed crystal is itself among the listed phases, one built by analogy with a form of Cu₃VS₄.", "No moments survive from a start with parallel spins.", "The band gap is indirect, from R to Γ. The least direct gap lies at M."], "on_the_method": {"known_error": "On compounds with a large volume per atom in our tests, it missed measured formation enthalpies by 0.06 eV per atom and volumes by 1.7% on average. Its competing phases and elements may have used any of our builds. Put on one zero, their energies agreed within 0.13 meV per atom in nine of ten, but about one magnetic run in fifty ended in another state."}}, "run_times": {"relaxation_and_ground_state": ["r²SCAN+rVV10 single point, 2 runs (8 atoms): 8 s (256 k-points) and 16 s (54 k-points, spin-polarised) on 4 vCPUs (AMD EPYC).", "r²SCAN+rVV10 relaxation (8 atoms, 5×5×5 k-mesh, 5 steps): 16 s on 4 vCPUs (AMD EPYC).", "r²SCAN+rVV10 single point with band energies, 3 runs (8 atoms, 108 k-points): from 7 s (bands at 12 k-points) to 17 s (bands at 48 k-points) on 4 vCPUs (AMD EPYC), summing to 38 s.", "Together these used 5.2 vCPU-minutes."]}}